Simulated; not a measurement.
{"material": "amorphous Al₅₈B₂₅La₁₇ oxynitride with 38% N", "family": "silicate glasses and oxynitrides", "design": {"base": "Al", "second": "B", "second_percent": 25, "third": "La", "third_percent": 17, "fourth": null, "fourth_percent": 0, "nitrogen": 38}, "nominal_atomic_percent": {"Al": 25.66, "B": 11.06, "La": 7.52, "N": 21.19, "O": 34.57}, "method": "One cell of this glass, which learned potentials quenched from the melt and DFT then relaxed. One cell's values scatter about the glass's. Springs kept the hot anions from pairing. So fast a quench leaves more disorder than a real glass has, and the composition may really crystallise or unmix. VASP then calculated the cells in r²SCAN+rVV10 at one k-point, without spin. A cell counts as relaxed if no force is over 0.15 eV/Å. A learned potential proposes how the ions follow a strain or a field, and directions in which it slides are pinned. That can leave one cell's modulus a fifth too high. The moduli are Voigt's averages, an upper bound. Neighbours are counted within 1.32 times the cation's usual distance to its three nearest anions, and their means are over the cations. The mean bond length averages each kind of bond's median. The formation energy is from the elements' crystals and molecules, whose runs had their own cutoff and k-meshes, with no correction. The electrons' responses are plain r²SCAN's. The spectrum is of independent electrons on a finer mesh, with the empty bands raised by HSE06's shift. Tauc's line is fitted where α is 30,000 to 200,000 per cm, and no gap is given where it ends well below the cells' lowest transitions. The index is at 633 nm, from ε∞ in a finite field, with that spectrum's dispersion.", "check_against_measurements": {"summary": "Against measurements on dense films and bulk glasses of oxides and oxynitrides, this method's mean error, and its root-mean-square error in a change, were: density 1% low and 5% (45 cases); Young's modulus 18% low and 21% (29 cases); index 1% high and 3% (34 cases); dielectric constant κ 3% low and 37% (76 cases); Tauc gap 13% low and 23% (31 cases, and 1 with no value). Over amorphous materials of all sorts, they were 1% high and 2% for 50 bond lengths, and 1% high and 13% for 53 coordination numbers. No formation energy or thermal conductivity was compared.", "properties": {"density": {"bar": "met", "least_change_taken_as_resolved": "12%"}, "Young's modulus": {"bar": "missed, with an error in a change of 21% (23% among films), against a bar of 11% and 64% for predicting no change", "least_change_taken_as_resolved": "26%"}, "refractive index": {"bar": "missed, with an error in a change of 4.1% among films, against a bar of 3.5% and 19% for predicting no change", "least_change_taken_as_resolved": "7%"}, "dielectric constant κ": {"bar": "missed, with an error in a change of 37% (45% among films), against a bar of 15% and 90% for predicting no change", "least_change_taken_as_resolved": "57%"}, "Tauc gap": {"bar": "missed, with an error in a change of 23%, against a bar of 9% and 39% for predicting no change", "least_change_taken_as_resolved": "26%"}, "mean bond length": {"bar": "missed, with an error in a change of 2.7% among films, against a bar of 2% and 22% for predicting no change", "least_change_taken_as_resolved": "4%"}, "mean coordination number": {"bar": "missed, with an error in a change of 13% (15% among films), against a bar of 10% and 69% for predicting no change", "least_change_taken_as_resolved": "17%"}}}, "caution": "Some of these results are doubtful; see the notes after them.", "atoms_in_the_cell": {"Al": 25, "B": 11, "La": 7, "N": 21, "O": 33}, "density_g_per_cm3": 3.739, "youngs_modulus_gpa": 122.576, "mean_coordination": 4.279, "mean_bond_length_angstrom": 1.939, "formation_energy_ev_per_atom": -2.421, "bulk_modulus_gpa": 118.633, "shear_modulus_gpa": 46.158, "failures": [], "structure_from_the_learned_potential": {"cubic_cell_side_angstrom": 10.476, "positions_angstrom": {"Al": [[2.267, 5.148, 7.14], [0.742, 4.326, 4.555], [2.052, 0.451, 8.805], [2.031, 1.615, 3.649], [7.53, 6.578, 3.667], [7.343, 7.531, 0.483], [6.912, 0.015, 10.37], [3.959, 3.147, 5.445], [3.508, 2.839, 8.574], [3.425, 0.482, 6.443], [7.306, 5.267, 6.958], [0.088, 9.817, 2.163], [8.028, 0.457, 2.602], [8.324, 7.513, 8.258], [5.795, 8.787, 2.475], [9.851, 9.206, 9.951], [2.613, 9.12, 3.248], [6.442, 9.887, 7.252], [2.062, 8.295, 0.242], [1.615, 2.825, 0.696], [7.244, 2.052, 8.541], [4.017, 6.794, 1.133], [7.073, 2.029, 5.5], [2.853, 4.362, 2.718], [7.633, 3.815, 1.686]], "B": [[2.102, 5.476, 9.97], [5.476, 4.62, 2.004], [9.217, 1.719, 0.787], [5.436, 3.061, 10.284], [8.581, 4.294, 4.881], [9.238, 8.76, 4.427], [6.45, 4.354, 4.357], [4.716, 9.622, 4.855], [5.038, 0.741, 8.966], [5.806, 4.457, 8.437], [9.741, 1.339, 9.081]], "La": [[5.081, 1.546, 2.81], [10.249, 6.26, 1.973], [9.45, 4.462, 9.149], [0.677, 7.586, 6.386], [4.002, 6.686, 4.774], [4.469, 7.727, 8.388], [10.16, 1.115, 6.037]], "N": [[2.981, 6.789, 6.872], [1.434, 10.453, 3.128], [7.411, 5.194, 5.122], [7.306, 1.019, 6.996], [0.356, 8.491, 0.873], [6.558, 10.264, 1.717], [4.791, 9.574, 6.182], [5.714, 9.956, 8.977], [4.777, 3.944, 9.313], [4.271, 5.37, 2.164], [5.744, 3.246, 4.926], [8.481, 1.434, 9.842], [5.862, 3.552, 1.099], [3.463, 1.478, 4.904], [2.888, 6.671, 10.148], [7.138, 3.862, 8.212], [4.429, 9.575, 3.543], [6.609, 4.8, 2.974], [2.675, 2.607, 2.197], [3.95, 1.126, 8.097], [5.766, 1.697, 9.868]], "O": [[7.079, 8.261, 7.308], [0.845, 5.107, 6.106], [8.041, 7.086, 2.004], [3.021, 8.154, 1.787], [3.196, 3.633, 7.022], [8.584, 3.067, 5.482], [9.521, 4.692, 4.006], [9.459, 0.387, 1.322], [8.83, 6.048, 7.348], [9.699, 9.327, 5.564], [8.286, 2.198, 1.866], [8.075, 9.035, 10.228], [7.21, 1.023, 4.07], [1.69, 4.661, 0.552], [1.537, 5.072, 8.765], [6.152, 7.646, 3.806], [1.749, 0.154, 7.018], [0.146, 0.266, 9.264], [9.098, 7.399, 4.334], [10.02, 2.264, 8.118], [5.574, 7.699, 0.947], [7.703, 6.537, 9.608], [3.222, 4.426, 4.523], [2.203, 2.159, 9.617], [10.377, 2.502, 0.563], [5.65, 5.603, 7.611], [2.597, 9.425, 9.522], [8.863, 4.718, 0.881], [9.103, 9.562, 3.288], [9.942, 8.203, 8.49], [1.37, 5.208, 3.159], [0.819, 2.567, 4.565], [2.124, 7.929, 4.435]]}}, "structure_relaxed_by_dft": {"cubic_cell_side_angstrom": 10.475, "positions_angstrom": {"Al": [[2.271, 5.144, 7.126], [0.728, 4.316, 4.536], [2.046, 0.455, 8.797], [2.039, 1.619, 3.634], [7.546, 6.577, 3.687], [7.351, 7.525, 0.488], [6.897, 0.01, 10.377], [3.965, 3.144, 5.433], [3.498, 2.839, 8.563], [3.423, 0.479, 6.435], [7.31, 5.271, 6.979], [0.087, 9.817, 2.159], [8.029, 0.451, 2.619], [8.33, 7.504, 8.26], [5.797, 8.77, 2.486], [9.848, 9.204, 9.953], [2.614, 9.119, 3.24], [6.442, 9.876, 7.25], [2.065, 8.303, 0.248], [1.609, 2.829, 0.689], [7.23, 2.049, 8.547], [4.019, 6.802, 1.127], [7.073, 2.025, 5.51], [2.864, 4.361, 2.711], [7.648, 3.818, 1.697]], "B": [[2.086, 5.482, 9.956], [5.487, 4.646, 2.002], [9.209, 1.712, 0.791], [5.432, 3.071, 10.29], [8.58, 4.302, 4.895], [9.234, 8.772, 4.451], [6.456, 4.354, 4.361], [4.724, 9.618, 4.858], [5.031, 0.739, 8.962], [5.792, 4.458, 8.436], [9.736, 1.338, 9.092]], "La": [[5.086, 1.539, 2.789], [10.26, 6.266, 1.974], [9.464, 4.448, 9.159], [0.646, 7.56, 6.382], [3.998, 6.7, 4.766], [4.462, 7.732, 8.395], [10.165, 1.124, 6.037]], "N": [[2.98, 6.8, 6.87], [1.452, 10.464, 3.091], [7.415, 5.203, 5.139], [7.296, 1.019, 7.009], [0.356, 8.486, 0.877], [6.553, 10.257, 1.728], [4.795, 9.579, 6.186], [5.711, 9.951, 8.977], [4.764, 3.942, 9.313], [4.274, 5.377, 2.157], [5.75, 3.243, 4.919], [8.474, 1.446, 9.844], [5.879, 3.58, 1.092], [3.466, 1.473, 4.888], [2.87, 6.675, 10.149], [7.121, 3.857, 8.212], [4.43, 9.553, 3.548], [6.614, 4.815, 2.982], [2.691, 2.608, 2.18], [3.945, 1.126, 8.09], [5.753, 1.691, 9.892]], "O": [[7.089, 8.253, 7.301], [0.855, 5.098, 6.083], [8.047, 7.09, 2.017], [3.041, 8.171, 1.775], [3.196, 3.632, 7.009], [8.582, 3.064, 5.485], [9.512, 4.689, 3.997], [9.444, 0.374, 1.318], [8.848, 6.038, 7.354], [9.673, 9.342, 5.6], [8.283, 2.195, 1.887], [8.071, 9.034, 10.224], [7.206, 1.012, 4.086], [1.658, 4.663, 0.533], [1.515, 5.09, 8.741], [6.162, 7.641, 3.821], [1.74, 0.163, 7.009], [0.14, 0.257, 9.258], [9.108, 7.407, 4.357], [10.02, 2.265, 8.121], [5.588, 7.688, 0.945], [7.713, 6.529, 9.609], [3.241, 4.421, 4.506], [2.197, 2.157, 9.61], [10.378, 2.486, 0.562], [5.652, 5.618, 7.613], [2.599, 9.439, 9.533], [8.88, 4.716, 0.882], [9.119, 9.58, 3.313], [9.948, 8.189, 8.501], [1.373, 5.189, 3.148], [0.812, 2.557, 4.542], [2.094, 7.927, 4.414]]}}, "notes_on_the_results": {"known_limit": "Over the 6 cells of amorphous Al₅₈B₂₅La₁₇ oxynitride with 38% N, 5 of the 67 B atoms have only two neighbours. The learned potential's fast quench often leaves such atoms, so boron's coordination here, and the properties that depend on it, needn't be a real glass's."}, "run_times": ["melt and quench on the learned potential PET-MAD-S 1.6 (with VASP's single points, to correct its pressure), 6 runs (97 to 104 atoms): 5,759 to 8,906 s each on 4 vCPUs (AMD EPYC).", "r²SCAN+rVV10 relaxation in VASP, 6 runs (97 to 104 atoms): 356 to 860 s each on 16 vCPUs (AMD EPYC, Intel Xeon).", "r²SCAN response to a field in VASP, 4 runs (97 to 104 atoms): 1,178 to 1,976 s each on 16 vCPUs (AMD EPYC).", "r²SCAN+rVV10 force constants in VASP, 4 runs (97 to 104 atoms): 470 to 819 s each on 16 vCPUs (AMD EPYC, Intel Xeon).", "r²SCAN+rVV10 elastic constants in VASP, 6 runs (97 to 104 atoms): 793 to 1,270 s each on 16 vCPUs (AMD EPYC, Intel Xeon).", "HSE06 levels in VASP, 4 runs (97 to 104 atoms): 128 to 216 s each on 16 vCPUs (AMD EPYC, Intel Xeon).", "r²SCAN optical spectrum in VASP, 4 runs (97 to 104 atoms): 554 to 1,091 s each on 16 vCPUs (AMD EPYC, Intel Xeon)."]}